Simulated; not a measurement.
{"formula": "Y4As3P", "space_group": "Cmmm", "property": "band gap", "method": {"name": "HSE06, without phonons or spin–orbit coupling", "program": "dft", "known_error": "In our tests HSE06 closed several narrow gaps, of up to 0.3 eV, and an optical one of 0.75 eV. A zero can also be false where the real crystal has a lower symmetry."}, "structure": {"cell": {"a": 8.189, "b": 11.579, "c": 4.093}, "sites": [["Y", "4g", 0.2461, 0, 0], ["Y", "4j", 0, 0.248, 0.5], ["As", "2c", 0.5, 0, 0.5], ["As", "4e", 0.25, 0.25, 0], ["P", "2d", 0, 0, 0.5]], "relaxed_in": "r²SCAN", "starting_structure": "a calculated one from the Alexandria database"}, "values": {"band_gap_eV": 0.0}, "ground_state": {"method": "r²SCAN", "program": "dft", "energy_above_hull_meV_per_atom": 4, "band_gap_eV": 0.0, "magnetic_order": "none"}, "notes_on_the_results": {"notes": ["The valence and conduction bands overlap, by at least 0.47 eV."]}, "run_times": {"this_property": ["HSE06 single point with band energies (8 atoms, 105 k-points, bands at 6 k-points): 21 s on 16 vCPUs (AMD EPYC)."]}}